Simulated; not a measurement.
{"formula": "ThAuSi", "space_group": "P-6m2", "property": "dilute substitutional solute", "of": {"solute": "Sn"}, "method": {"name": "r²SCAN supercell, relaxed in a fixed cell and corrected for its strain", "program": "dft", "known_error": "In pure non-magnetic metals, plain r²SCAN missed 22 measured heats of solution by 0.13 eV on average and up to 0.5, 32 changes of volume by 0.6 Å³ and up to 3.8, with transition metals' the worst, and 18 bindings with a vacancy by 0.07 eV and up to 0.2, and all three heats at saturation were 0.3 to 0.7 eV too high; no compound was checked."}, "notes": ["One atom of Sn took the place of one of Si or Au or Th in a supercell of 48 atoms that repeats every 11.2 Å, and the atoms were relaxed in the fixed cell. Each of three unlike sites was calculated.", "The values leave out spin–orbit coupling."], "values": {"replaces": "Si", "heat_of_solution_from_its_element_eV": -0.54, "chemical_potential_of_the_replaced_atom_for_that_heat_from_its_element_eV": -1.19, "heat_of_solution_at_saturation_eV": 0.35, "change_of_volume_Å3_per_solute_atom": 11.3}, "structure": {"cell": {"a": 4.285, "c": 4.202}, "sites": [["Th", "1a", 0, 0, 0], ["Au", "1d", "1/3", "2/3", 0.5], ["Si", "1f", "2/3", "1/3", 0.5]], "relaxed_in": "r²SCAN", "starting_structure": "a measured one from the Crystallography Open Database"}, "ground_state": {"method": "r²SCAN", "program": "dft", "energy_above_hull_meV_per_atom": 0, "magnetic_order": "none"}, "notes_on_the_results": {"notes": ["Its heat of solution on Si is −0.54 eV, counted from grey Sn (space group Fd-3m), so dissolving it gives off heat. That is for the growth of the host that favours the solute most, with a chemical potential, counted from the element at 0 K, of −1.19 eV for Si, in equilibrium with solid Th₃Si₂ from the Materials Project and solid Th₇Au₁₀ (structure by analogy). The heat would be −0.15 eV on Au and 0.90 eV on Th, in the growth that favours each. So those differences needn't be site preferences. The Sn prefers the site of Si to that of Au by 0.46 eV where the host is grown poorest in Si, the site of Si to that of Au by 0.17 eV where it is poorest in Au, and the site of Si to that of Au by 0.27 eV where it is poorest in Th. At saturation the heat on Si is 0.35 eV, with chemical potentials, counted from the elements at 0 K, of −0.76 eV for Sn and −1.07 eV for Si, in equilibrium with solid ThAu₂ from the Materials Project, solid Th₃Au₃Sn₄ from Alexandria and solid Th₅Sn₃Si from our own calculations. That heat depends on how stable solid Th₃Au₃Sn₄ and solid Th₅Sn₃Si really are, for which only a predicted structure was used. The higher the heat at saturation, the less dissolves. r²SCAN puts grey tin about 0.1 eV too low beside the metal, which raises a heat that is counted from it.", "With the Sn on Si, relaxing moves the nearest atoms: 3 Au by 0.17 Å outwards. The Sn stays on the site, and as nearest neighbours has 3 Au at 2.64 Å. By the cell's stress and the host's bulk modulus, each atom of Sn would swell the crystal by 11.3 Å³, or 51% of a mean atom's volume. For the fixed cell's strain, 0.03 eV has been taken off its energy there. This state has no moments, and no run started with one on the solute.", "On Au the Sn would change the volume by +4.1 Å³, and has 3 Si at 2.60 Å. On Th it would change the volume by −3.4 Å³, and has 6 Au at 3.16 Å and 6 Si at 3.44 to 3.46 Å.", "No site between the atoms was calculated. Each cell was relaxed again after the Sn had been pushed 0.3 Å off its place, so that no symmetry could hold it. That gained no more than 0.02 eV. A lower form may still have been missed. Zero-point motion and the entropy of vibrations are left out."]}, "run_times": {"this_property": ["Choice of a supercell: 2 s on 16 vCPUs (Intel Xeon).", "r²SCAN single point, 3 runs (3 atoms, 2,000 k-points): 15 to 29 s each on 4 vCPUs, summing to 68 s.", "r²SCAN single point, 5 runs (48 atoms, 5×5×5 k-mesh): 57 s to 3.5 min each on 16 vCPUs (AMD EPYC), summing to 9.9 min.", "r²SCAN relaxation in a fixed cell, 10 runs (48 atoms, 16 k-points): from 21 s (4 steps) to 1.7 min (5 steps) on 16 vCPUs, summing to 7.2 min.", "Together these used 4.7 vCPU-hours.", "Its runs, timed or not, include those on the perfect crystal, but not any shared ones behind its elements' energies and its competing phases."]}}